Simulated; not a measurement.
{"formula": "SrTeS3", "space_group": "Pna2_1", "property": "Bader charges", "method": {"name": "r²SCAN+rVV10, with Bader's analysis of the density", "program": "our DFT code", "known_error": "In our tests on over 100 crystals, our DFT code's and VASP's mean charges of an element differed by 0.01 e in the median, and by about 0.3 e at most, in perchlorates, where our DFT code's match a calculation with all the electrons."}, "notes": ["A Bader charge is not an oxidation state: in a salt it's usually smaller, and in an alloy it also counts how the atoms share the space.", "Our own script averages the atoms' charges, and gives any maximum of the density on a bond between two like atoms of a non-metal or metalloid to those atoms.", "The values leave out spin–orbit coupling.", "The remaining notes are on the crystal's structure and ground state.", "The gap in r²SCAN+rVV10 is typically 20 to 30% too narrow, by our tests."], "caution": "The crystal's structure or ground state is in some doubt; see the notes after the results.", "structure": {"cell": {"a": 7.684, "b": 6.912, "c": 10.045}, "sites": [["Sr", "4a", 0.1056, 0.0414, 0], ["Te", "4a", 0.04, 0.5381, 0.214], ["S", "4a", 0.0368, 0.3576, 0.4965], ["S", "4a", 0.1714, 0.8205, 0.3036], ["S", "4a", 0.2058, 0.8431, 0.6833]], "relaxed_in": "r²SCAN+rVV10", "starting_structure": "a calculated one from the Alexandria database"}, "values": {"mean_charges_e": {"Sr": 1.58, "Te": 1.25, "S": -0.94}, "mean_basin_volumes_Å3": {"Sr": 19.4, "Te": 21.4, "S": 30.8}}, "ground_state": {"method": "r²SCAN+rVV10", "program": "our DFT code", "energy_above_hull_meV_per_atom": 25, "magnetic_order": "none"}, "notes_on_the_results": {"notes": ["The remaining notes are on the crystal's structure and ground state.", "The crystal lies 25 meV per atom above another structure of this formula, one built by analogy with a form of SrSnS₃, in space group P2_12_12_1."]}, "run_times": {"this_property": ["Our DFT code, r²SCAN+rVV10 single point with Bader charges (20 atoms, 72 k-points): 23 s on 16 vCPUs (AMD EPYC)."]}}